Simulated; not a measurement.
{"material": "amorphous SiO₂/largely crystalline HfO₂ with an oxide layer of 75% In and 25% Lu", "family": "dipole layers between amorphous silica and largely crystalline hafnia", "design": {"dopant": "In", "codopant": "Lu", "share": 25}, "added_cations_1e14_per_cm2": {"In": 5.44, "Lu": 1.81}, "method": "Learned potentials made this structure. NEP89 quenched the two films, and PET-MAD relaxed them, and then, with every mass set to 25 u, melted the middle of the stack at 5000 K, held it at 3200 K for 4.5 ps, cooled it to 1400 K in 9 ps and then to 100 K, and relaxed it. r²SCAN in our DFT code at 500 eV (PAW, Γ point, dipole correction) then relaxed it for up to 12 steps, towards 0.12 eV/Å. Atoms tagged 0 stayed where the potentials put them, and those tagged 2 moved as one body. The undoped stacks' and crystalline oxides' values were calculated beforehand in our DFT code, with the same PAW files. A threshold shift is the vacuum step of a blank, which is the same stack with a layer of HfO₂, less this stack's.", "check_against_measurements": {"summary": "This method missed its check against measured shifts twice. At first, against the stack with no layer, only three of La, Al, Y, Mg and Sc had the right sign, where four were asked. The blank was brought in after that, and Ti, Ta, Sr and three lanthanides were tried, the last with Y standing in for them in the melt. Differences between layers were then 0.32 V off (root mean square), where 0.25 was allowed and predicting no change gives 0.44. Against the blank, ten of the 11 shifts were too negative, and two of the three measured as positive weren't reproduced. The most negative shift was about twice the largest reported for it, and for the four new elements with negative measured shifts, differences were no better than predicting none. So the check supports a large change's direction, and not its size. Most measured doses are unknown, and two values are inferred from abstracts. The other elements, and the gap, thickness and energy, are unchecked.", "properties": {"threshold shift": {"bar": "missed, with differences between layers 0.32 V off, where 0.25 was allowed and predicting no change gives 0.44, and two of three measured positive shifts not reproduced", "least_change_taken_as_resolved": "0.75 V"}}}, "limits": "There is no silicon channel, gate metal or fixed charge, and the layer was put at the interface by hand. The potentials have no explicit long-range electrostatics. PET-MAD's energies favour large dipoles more than r²SCAN's do, so it probably exaggerates differences between layers. The slab's free faces can set its gap. The melt's height is fixed by an assumed volume for each oxide, which the added thickness mostly repeats.", "zero_of_the_shifts": "The blank only adds HfO₂ to HfO₂, which should shift nothing, yet its vacuum step lies 0.26 ± 0.05 V from that of the stack with no layer, for an unknown cause. So the zero of these shifts is unsure by about that much, and those from the blank were mostly more negative than the measured ones. This layer's mean shift is negative from the blank and positive from the stack with no layer, so the calculation doesn't show which way it moves a threshold.", "cells": 127, "threshold_shift_V": {"mean": -0.205, "standard_error": 0.072}, "added_thickness_angstrom": {"mean": 2.389, "standard_error": 0.024}, "slab_gap_r2SCAN_plus_HSE06_opening_eV": {"mean": 4.009, "standard_error": 0.048}, "energy_per_cation_from_crystalline_oxide_eV": {"mean": 0.345, "standard_error": 0.028}, "single_cells_shifts_V": [0.45, -1.31, -0.4, 0.07, -0.67, 1.66, 0.51, -0.03, 0.66, 0.31, -0.74, -0.59, -0.61, -0.46, -0.03, -0.21, -0.16, -0.98, 0.72, 0.41, -1.48, -0.56, 0.5, -0.27, -0.1, 0.11, -1.01, -0.86, 0.8, -0.59, -0.51, -1.97, -0.59, -0.01, -0.15, 0.21, -0.23, 0.21, -0.53, -0.19, -0.73, 0.62, -0.27, 0.16, -1.23, 2.62, 0.42, 0.47, -1.34, 0.59, 0.06, 0.87, 1.27, -1.32, 0.57, -0.2, -1.02, -1.32, -0.01, -0.59, -1.26, 1.24, 0.47, -0.52, -0.07, -0.65, -0.57, -0.29, -0.41, 1.39, -0.14, 0.86, 1.28, -0.23, -0.2, 0.23, 0.01, -0.41, -1.73, -0.99, 0.12, -0.11, -1.61, -0.99, 0.03, -1.16, -1.24, 0.4, -0.35, 0.35, 0.47, -0.38, 0.48, 0.95, 0.88, -0.19, -2.25, -0.08, -1.56, -0.2, 0.01, -1.18, 0.43, -1.14, 0.22, -0.24, -0.55, -0.62, -0.39, -0.3, 0.68, -0.67, -1.34, -0.04, -1.61, 1.45, -0.63, -0.29, 1.5, -0.47, -1.04, 0.41, 0.22, -0.79, -1.59, -0.04, -0.54], "report": "Means over 127 cells, each ± its standard error. Learned potentials melted, quenched and relaxed them, and r²SCAN relaxed their middles further.\nLeft out: 1 because the gap was under 0.2 eV.\nThreshold shift from the blank: −0.20 ± 0.07 V. Single cells scatter by 0.81 V, with quartiles of −0.64, −0.20 and +0.33 V.\nThat is a dipole of −0.07 ± 0.03 D for each added cation, counted positive where the hafnia's side is positive.\nFrom the stack with no layer, the shift would be +0.06 ± 0.07 V. The check against measurements didn't settle which zero is better. The two zeros give opposite signs here.\nFormal ionic charges on the same atoms, with no electronic screening, would give −0.71 ± 0.29 V from the blank.\nIn 4 of the cells, HSE06 at fixed atoms moves the shift by −0.01 ± 0.01 V. That isn't included.\nNo measured shift was compared for In.\nNo measured shift was compared for Lu.\nIn: effective coordination number 4.6, with In–O bonds of 2.12 Å. Of its oxygens, 42% also bind Si and 60% Hf. Its depths have a standard deviation of 2.1 Å.\nLu: effective coordination number 5.2, with Lu–O bonds of 2.20 Å. Of its oxygens, 44% also bind Si and 57% Hf. Its depths have a standard deviation of 2.1 Å.\nAgainst the stack with no layer, Si–O–Si bridges change by −2.8 ± 0.2 a cell, and oxygens on just one Si by +5.7 ± 0.4. Against the blank, whose HfO₂ itself opens about two bridges, they change by −0.8 ± 0.2 and +1.6 ± 0.4.\nThickness added to the stack with no layer: +2.39 ± 0.02 Å. The melt was held 2.51 Å taller, by an assumed 34.5 Å³ for each added cation with its oxygen, so this thickness mostly repeats an input.\nGap of the whole slab: 4.01 ± 0.05 eV, against 5.09 in the blank. It is r²SCAN's mean of 2.96 eV, plus the 1.05 eV that HSE06 adds in 4 of the cells.\nIn r²SCAN the highest filled state lies 93% on O, with 25% in the two unmelted outer layers. In r²SCAN the lowest empty state lies 55% on O, 35% on In, 6% on Hf, with 3% in the two unmelted outer layers. A state's shares are as our DFT code divides it among the atoms, and another division would give other shares.\nEnergy to take in a cation from In₂O₃ (space group 206, relaxed in r²SCAN in VASP) and Lu₂O₃ (space group 206, relaxed in r²SCAN in VASP): +0.34 ± 0.03 eV. It includes what the fast quench leaves in the glass.\nr²SCAN's root mean square force on the melted atoms was 0.17 eV/Å before it relaxed them. The largest force left in a cell has a median of 0.10 eV/Å, and is at most 1.35.", "run_times": ["melt and quench of 2 cells with the learned potential PET-MAD, 64 runs (164 atoms): 2,206 to 5,253 s each on 4 vCPUs (AMD EPYC, Intel Xeon).", "r²SCAN relaxation in our DFT code, 128 runs (164 atoms): 121 to 874 s each on 16 vCPUs (AMD EPYC, Intel Xeon).", "HSE06 single point in our DFT code, 4 runs (164 atoms): 380 to 559 s each on 16 vCPUs (AMD EPYC)."]}